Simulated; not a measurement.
{"formula": "Y4ZnSe3", "space_group": "Pm-3m", "property": "relaxed structure and formation energy", "method": {"name": "r²SCAN", "program": "dft", "known_error": "On compounds other than oxides and halides in our tests, it missed measured formation enthalpies by 0.06 eV per atom and volumes by 1.6% on average. Its competing phases and elements may have used any of our builds. Put on one zero, their energies agreed within 0.13 meV per atom in nine of ten, but about one magnetic run in fifty ended in another state."}, "notes": ["A learned potential took the relaxation's first steps, and DFT finished it. No distortion of lower symmetry was looked for, except any that an order of spins or orbitals brings, so the crystal may be unstable against one.", "The hull is built from a list of measured and predicted phases of these elements, in the same method. Most of those were relaxed by a learned potential and then loosely by DFT, which in a few left the potential's cell as it was.", "In our tests the cohesive energies of 22 transition metals missed by 0.4 eV per atom on average, and a compound carries its elements' errors in proportion.", "The states at the Fermi level are averaged over about 0.1 eV.", "A label such as Y1 counts that element's sites, in the structure's order.", "The formation energy is relative to hcp Y (ferromagnetic in r²SCAN, unlike the real metal; the moments lower that metal by about 40 meV per Y atom), hcp Zn and trigonal Se."], "structure": {"cell": {"a": 5.79}, "sites": [["Y", "1a", 0, 0, 0], ["Y", "3c", 0, 0.5, 0.5], ["Zn", "1b", 0.5, 0.5, 0.5], ["Se", "3d", 0.5, 0, 0]], "relaxed_in": "r²SCAN", "before_relaxation": {"source": "a calculated one from the Open Quantum Materials Database", "space_group": "Pm-3m", "cell": {"a": 5.805}, "sites": [["Y", "1a", 0, 0, 0], ["Y", "3c", 0, 0.5, 0.5], ["Zn", "1b", 0.5, 0.5, 0.5], ["Se", "3d", 0.5, 0, 0]]}}, "values": {"formation_energy_eV_per_atom": -1.622, "energy_above_hull_meV_per_atom": 26, "cohesive_energy_eV_per_atom": 4.81, "band_gap_eV": 0.0, "states_at_fermi_level_per_eV_per_atom": 0.44, "unenhanced_sommerfeld_coefficient_mJ_per_K2_per_mol_of_atoms": 1.03, "density_g_per_cm3": 5.63, "volume_Å3_per_atom": 24.26, "magnetic_order": "none", "dimensions_of_bonding": 3, "is_polar": false, "nearest_neighbours_Å": {"Y–Se": 2.89, "Y–Zn": 2.89}, "neighbours": {"Y1": "6 Se at 2.89 Å [YSe₆ octahedron]", "Y2": "2 Zn at 2.89 Å and 4 Se at 2.89 Å", "Zn": "6 Y at 2.89 Å [octahedron]", "Se": "6 Y at 2.89 Å"}, "lowest_mixture_of_other_formulas": [{"formula": "Y6ZnSe5", "space_group": "C2/m", "share_of_atoms": 0.9, "formation_energy_eV_per_atom": -1.788, "structure_is_from": "Alexandria"}, {"formula": "YZn", "space_group": "Pm-3m", "share_of_atoms": 0.1, "formation_energy_eV_per_atom": -0.385, "structure_is_from": "the Materials Project"}], "energy_above_that_mixture_meV_per_atom": 26}, "notes_on_the_results": {"notes": ["Through its 6 Se, Y1 shares edges with 12 Y, and corners with 6 Y (Y–Se–Y 180°). Through its 4 Se, Y2 shares edges with 4 Y, and corners with 12 Y (Y–Se–Y 90 to 180°). That count leaves out Zn.", "Another structure of this formula, one from Alexandria in space group I4/mmm, lies 13 meV per atom below the crystal. That structure has a formation energy of −1.635 eV per atom and 24.2 Å³ per atom, and is listed with 8 atoms in its primitive cell. On its own mesh of k-points, that structure's gap is zero in r²SCAN.", "No lower state came from starting with parallel spins. The first, coarse run had moments, which died in the relaxation."]}, "run_times": {"relaxation_and_ground_state": ["The learned potential PET-MAD, first guess at the structure, which DFT may not use (8 atoms): 10 s on 4 vCPUs (AMD EPYC).", "r²SCAN single point, 5 runs (8 atoms): from 6 s (256 k-points, light settings) to 10 s (256 k-points, spin-polarised, light settings) on 4 vCPUs (AMD EPYC), summing to 40 s.", "r²SCAN relaxation, 2 runs (8 atoms, 256 k-points, spin-polarised, 3 steps): 8 to 10 s each on 16 vCPUs (AMD EPYC).", "r²SCAN single point with band energies (8 atoms, 256 k-points, bands at 55 k-points): 13 s on 4 vCPUs (AMD EPYC).", "Together these used 9.0 vCPU-minutes."]}}